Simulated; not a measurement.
{"formula": "Gd2ZnO4", "space_group": "C2/m", "property": "vacancy", "of": {"defect": "Gd vacancy", "site": ["Gd", "4i", 0.1136, 0, 0.4515], "charge": 0}, "method": {"name": "r²SCAN supercell, relaxed in a fixed cell", "program": "dft", "known_error": "In 25 pure metals the vacancy's energy was 0.3 eV from the measured one on average and up to 1.1 eV off, and five vacancies other than O's in compounds with a gap were 0.2 to 1.1 eV too low; no alloy or metallic compound was checked, and of magnetic compounds only two oxides, whose O vacancies were 0.3 and 0.9 eV too high."}, "notes": ["It is in an antiferromagnetic supercell of 84 atoms that repeats every 10.5 Å.", "In the compound the chemical potential of Gd is at most its element's, and wherever it is lower, the vacancy costs less by as much.", "Only the neutral defect was calculated, though in a crystal with a gap a charged one may cost less.", "An element's sites are numbered in the order in which the structure lists them.", "The remaining notes are on the crystal's structure and ground state.", "The gap in r²SCAN is typically 20 to 30% too narrow, by our tests.", "r²SCAN can choose the wrong magnetic order, or give one to a crystal that really has none."], "caution": "Some of these results are doubtful; see the notes after them.", "values": {"formation_energy_with_its_atom_put_in_its_element_eV": 12.32, "the_same_with_no_atom_moved_eV": 14.75, "element_as": "ferromagnetic hcp Gd (space group P6_3/mmc)", "change_of_net_moment_muB": 8.0}, "structure": {"cell": {"a": 13.507, "b": 3.605, "c": 9.823, "beta": 120.53}, "sites": [["Gd", "4i", 0.1136, 0, 0.4515], ["Gd", "4i", 0.3444, 0, 0.1867], ["Zn", "4i", 0.3458, 0, 0.7865], ["O", "4i", 0.0796, 0, 0.6546], ["O", "4i", 0.2551, 0, 0.3655], ["O", "4i", 0.2966, 0, 0.9298], ["O", "4i", 0.4525, 0, 0.7212]], "relaxed_in": "r²SCAN", "starting_structure": "a guess, made by putting other elements into another crystal's structure, and relaxing or resizing it with learned potentials"}, "ground_state": {"method": "r²SCAN", "program": "dft", "energy_above_hull_meV_per_atom": 53, "magnetic_order": "antiferromagnetic", "kind_of_order_is_decided_in_this_method": false}, "notes_on_the_results": {"notes": ["Of the sites that DFT relaxed, the cheapest is Gd1.", "Relaxing moves the nearest atoms: 7 O by between 0.74 Å inwards and 0.31 Å outwards. The distances that shorten by 0.4 Å or more, to under 3.6 Å, are 1 O–O from 2.69 to 1.34 Å, 1 Zn–Zn from 3.61 to 2.98 Å and 2 O–O from 3.93 to 3.39 Å.", "The crystal's gap in r²SCAN is 3.45 eV, and the vacancy leaves 1.0 empty states in it, about 0.7 eV above the valence band. Its filled levels lie up to about 0.1 eV above the valence band.", "Many real oxides, nitrides and halides trap a hole on one or two anions beside a cation's vacancy, and a functional without exact exchange tends to spread it. So such a vacancy's empty levels may lie much deeper in the gap, and nothing here shows that it is a shallow acceptor.", "A learned potential (PET-OMat) gave DFT its first guesses. It also pushed the atoms around this vacancy to look for other minima, and the lowest that it reached in that way led DFT to the form that counts. Such a search can miss a still lower one. Eight further starting structures for DFT, on one of the sites, had a new bond between two of the vacancy's anions, or one anion moved into the empty site. Those gave no clearly lower form. Also relaxed: Gd1 from a starting structure with bonded anions, 0.41 eV higher (its largest move is O's 1.49 Å and its shortest new contact is O–O at 1.36 Å); Gd1 from a starting structure with bonded anions, 0.86 eV higher (its largest move is O's 1.17 Å and its shortest new contact is O–O at 1.39 Å); Gd1 from its first guess, 1.00 eV higher (its largest move is Zn's 0.40 Å and its shortest new contact is Zn–Zn at 3.01 Å); Gd1 from a starting structure with an anion in the empty site, 1.03 eV higher; Gd1 from a starting structure with bonded anions, 1.32 eV higher; Gd2, 1.66 eV higher; Gd1 from a starting structure with an anion in the empty site, 2.34 eV higher.", "The remaining notes are on the crystal's structure and ground state.", "The magnetic order is undecided, since the lowest states are too close to rank with confidence."]}, "run_times": {"this_property": ["The learned potential PET-OMat, relaxations of a supercell with a vacancy (83 atoms, 2 defect positions): 89 s on 16 vCPUs (AMD EPYC).", "r²SCAN relaxation in a fixed cell, 17 runs (6 k-points, spin-polarised): from 1.7 min (84 atoms, 5 steps) to 8.2 min (83 atoms, 33 steps) on 16 vCPUs (AMD EPYC), summing to 64 min.", "r²SCAN single point, 11 runs (spin-polarised): from 16 s (28 atoms, 18 k-points) to 2.4 min (83 atoms, 18 k-points) on 16 vCPUs (AMD EPYC), summing to 11 min.", "Together these used 20 vCPU-hours.", "Its runs, timed or not, include those on the perfect crystal, but not any shared ones behind its element's energy."]}}